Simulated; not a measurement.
{"formula": "In2SbAs", "space_group": "R3m", "property": "surface energy and work function", "of": {"face": "(1 1 -2 0)", "termination": "In2SbAs, with In2SbAs at 2.23 Å beneath it as cut"}, "method": {"name": "r²SCAN+rVV10 on a slab", "program": "dft", "known_error": "In our r²SCAN tests, work functions were 0.2 eV too low on average and up to 0.7 (37 faces of 16 crystals), and five elements' mean surface energies within 21% of measurement; compounds' are untested."}, "notes": ["The surface stress is rough: in our test on one face of a metal, it went from 0.8 to 1.9 N/m with the mesh and the thickness.", "The cut breaks 3.6 In–As (2.69 Å) and 3.6 In–Sb (2.77 Å) bonds per nm², for the two new faces together.", "The slab is bare and stoichiometric. A learned potential (PET-OMat) chose its cut and starting positions, from which r²SCAN+rVV10 relaxed it. A reconstruction may have been missed, and no other thickness was tried.", "The values leave out spin–orbit coupling."], "caution": "Some of these results are doubtful; see the notes after them.", "values": {"surface_energy_J_per_m2": 0.56, "work_function_eV": null, "tensile_surface_stress_averaged_over_directions_N_per_m": 0.6, "outer_atoms_move_out_from_slab_middle_A": {"Sb": 0.48, "In": {"least": -0.64, "greatest": -0.41}, "As": 0.06}}, "structure": {"cell": {"a": 4.457, "c": 21.871}, "sites": [["In", "3a", 0, 0, 0], ["In", "3a", 0, 0, 0.4904], ["Sb", "3a", 0, 0, 0.6194], ["As", "3a", 0, 0, 0.1205]], "relaxed_in": "r²SCAN+rVV10", "starting_structure": "a calculated one from the Materials Project", "slab": {"atoms": 28, "thickness_A": 15.6, "surface_cell": {"a": 7.73, "b": 7.72, "gamma": 109.4}}}, "ground_state": {"method": "r²SCAN+rVV10", "program": "dft", "energy_above_hull_meV_per_atom": 27, "magnetic_order": "none"}, "notes_on_the_results": {"notes": ["The crystal has next to no gap, but the slab has one of 0.53 eV, and its Fermi level is taken at the middle of that. So its levels are unreliable, and aren't given as values.", "The remaining notes are on the crystal's structure and ground state.", "Another structure of this formula, one from Alexandria in space group I-42d, lies 18 meV per atom below the crystal.", "The ground state's bands, in r²SCAN+rVV10, touch or overlap only slightly, and that functional can close a real gap."]}, "run_times": {"this_property": ["The learned potential PET-OMat, first guess at the structure, which DFT may not use (4 atoms): 13 s on 4 vCPUs (AMD EPYC).", "The learned potential PET-OMat, screening and relaxations of candidate slabs, 3 runs (at most 112 atoms): from 23 s (1 face) to 2.3 min (12 faces) on 16 vCPUs, summing to 3.3 min.", "r²SCAN+rVV10 relaxation in a fixed cell (28 atoms, 25 k-points, cell with vacuum, 4 steps): 5 s on one H100 GPU.", "r²SCAN+rVV10 relaxation in a fixed cell, 2 runs (cell with vacuum): 14 s (8 atoms, 81 k-points, 4 steps) and 1.8 min (32 atoms, 25 k-points, 6 steps) on 16 vCPUs.", "r²SCAN+rVV10 single point (28 atoms, 49 k-points, cell with vacuum): 64 s on 16 vCPUs (AMD EPYC).", "r²SCAN+rVV10 single point, 3 runs: from 16 s (8 atoms, 169 k-points, cell with vacuum) to 68 s (4 atoms, 1,470 k-points) on 4 vCPUs (Intel Xeon), summing to 2.0 min.", "r²SCAN+rVV10 single point, 2 runs: 4 s (8 atoms, 882 k-points) and 6 s (32 atoms, 49 k-points, cell with vacuum) on one H100 GPU.", "r²SCAN+rVV10 single point with band energies, 2 runs (49 k-points, bands at 20 k-points, cell with vacuum): 68 s (28 atoms) and 4.0 min (32 atoms) on 16 vCPUs.", "Together these used 3.2 vCPU-hours and 15 s of an H100.", "These runs were for 3 cuts of its faces together."]}}